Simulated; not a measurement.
{"formula": "Np2Br3Cl3", "space_group": "P-6", "property": "effective masses", "method": {"name": "r²SCAN+rVV10 without spin–orbit coupling or phonons, as the bare bands' conductivity masses, averaged over each edge's carriers at 300 K", "program": "The DFT code and BoltzTraP2 26.3.1"}, "notes": ["A carrier's mass is the harmonic mean over directions.", "The distance to the next band is the least at one k-point, among the states within 0.1 eV of the edge.", "Spin–orbit coupling splits a degenerate valence top, and can make the holes' density-of-states mass lighter.", "The moments are held in their order, which a real crystal may have lost at 300 K. Another order, even of nearly the same energy, can halve or double a heavy mass.", "Values are capped at 50 mₑ. A heavier mass is only rough, and the interpolation's noise can make it far too light.", "In reality an actinide's 5f bands are much changed by spin–orbit coupling and by correlation, which are left out, so the figures for any edge that is made of them are only a rough guide.", "The remaining notes are on the crystal's structure and ground state.", "A partly filled 5f shell has several states in r²SCAN, and a calculation can end in one that is up to 0.1 eV per atom above the lowest, with another gap and another ranking of the magnetic orders.", "The ground state's moments on neptunium are the spins alone, without the orbital moments that spin–orbit coupling brings. The real moments on neptunium, and their order, may be quite different, or they may vanish.", "r²SCAN puts the filled 5f levels of neptunium too high and the empty ones too low, so the real gap may be much wider than r²SCAN's, as it was by 1.5 to 2 eV in our tests of three dioxides.", "r²SCAN+rVV10 can choose the wrong magnetic order, or give one to a crystal that really has none."], "caution": "Some of these results are doubtful; see the notes after them.", "structure": {"cell": {"a": 7.624, "c": 4.335}, "sites": [["Np", "1a", 0, 0, 0], ["Np", "1d", "1/3", "2/3", 0.5], ["Br", "3j", 0.0288, 0.4173, 0], ["Cl", "3k", 0.2596, 0.2481, 0.5]], "relaxed_in": "r²SCAN+rVV10", "starting_structure": "a calculated one from the Open Quantum Materials Database"}, "values": {"electron_mass_mₑ": "over 50", "electron_masses_by_direction_mₑ": {"in the ab plane": "over 50", "along c": "over 50"}, "electron_density_of_states_mass_mₑ": 34, "effective_density_of_conduction_states_at_300_K_per_cm3": 4.9e+21, "distance_to_the_next_conduction_band_of_its_spin_eV": 0.0, "hole_mass_mₑ": "over 50", "hole_masses_by_direction_mₑ": {"in the ab plane": "over 50", "along c": 46}, "hole_density_of_states_mass_mₑ": 32, "effective_density_of_valence_states_at_300_K_per_cm3": 4.6e+21, "distance_to_the_next_valence_band_of_its_spin_eV": 0.0}, "ground_state": {"method": "r²SCAN+rVV10", "program": "dft", "energy_above_hull_meV_per_atom": 0, "magnetic_order": "antiferromagnetic", "kind_of_order_is_decided_in_this_method": false}, "notes_on_the_results": {"notes": ["Electrons: 130 mₑ in the ab plane and 52 along c, with a harmonic mean of 88. Their density-of-states mass, with all bands and valleys, is 33.6 mₑ. At the edge's own wavevector, the next band of its spin lies 0.02 eV higher. Among the states within 0.1 eV of the edge, that vertical distance falls to zero.", "Holes: 100 mₑ in the ab plane and 46.3 along c, with a harmonic mean of 73. Their density-of-states mass, with all bands and valleys, is 32.1 mₑ. Two bands of one spin meet at the edge, to within 5 meV.", "The gap of these bands, 1.97 eV, is well under HSE06's, 3.68, so their edges may be other states than the real ones, or have other shapes.", "The magnetic cell is twice as large as the crystal's primitive cell. That folds the bands, so the next band can be the same one, brought from another wavevector.", "A check of the slopes at some points suggests that the interpolation makes the electrons about 9% too heavy.", "The remaining notes are on the crystal's structure and ground state.", "In its magnetic order, a distortion shifts atoms by up to 0.04 Å, which is averaged out in the structure that is given.", "Its orders lie further apart than couplings of spins could put them, mostly by their fillings of the 5f orbitals, so the order is in doubt."], "on_the_method": {"known_error": "We have no test on magnets or on bands as narrow as its electrons' and holes', whose masses depend strongly on the functional, and whose real carriers often hop as small polarons."}}, "run_times": {"this_property": ["r²SCAN+rVV10 single point with band energies, 6 runs (16 atoms, 5×5×5 k-mesh, spin-polarised): from 2.0 min (bands at 43 k-points) to 12 min (bands at 320 k-points) on 16 vCPUs, summing to 31 min.", "BoltzTraP2, band interpolation and Boltzmann transport (16 atoms, 28 bands, 31 irreducible k-points): 8 s on 4 vCPUs (AMD EPYC).", "Together these used 8.4 vCPU-hours."]}}